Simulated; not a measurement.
{"step": "H2O* + I* → HI* + OH*", "face": "γ-TiAl(110)", "about": "Part of a network of reactions for the thermal atomic layer deposition of TiAl on itself. The slab was cut from the crystal at rev-vdW-DF2's lattice (a = 2.808, c = 4.064 Å), and is 8.4 Å thick, with its lowest 57% of atoms held and Al outermost. Its indices are those of the usual four-atom cell, whose a is √2 times that one. In rev-vdW-DF2 it had the lowest surface energy, by only 1 to 3%, of 8 endings of 5 low-index faces that aren't polar, each in its smallest cell, at chemical potentials midway between those of the film's equilibria with its two neighbouring solids. In rev-vdW-DF2's tests of this slab with Cl, CO and an adatom, a finer k-mesh than the energies' moved an energy of adsorption by up to 0.02 eV (1.3%), a wider cell (where the site was the same) by 0.02 eV (1.4%), and more held layers by 0.09 eV (6.0%), where the percentages are of those energies' mean size. The film is taken to be this form of the crystal, though it may grow in another, or be amorphous. The clean slab has no moment in rev-vdW-DF2, but r²SCAN+rVV10 has a magnetic state that is 5 meV an atom lower, which isn't used.", "method": "Plane-wave PAW DFT in our DFT code. rev-vdW-DF2 made the structures and vibrations, from starts that learned potentials proposed, and r²SCAN+rVV10, optB88-vdW and RPBE are single points on those structures. optB88-vdW is close kin to rev-vdW-DF2, so their agreement shows little, and RPBE has no dispersion, so it binds large fragments too weakly. A star marks what is adsorbed. Each fragment is alone in its cell on a clean face, where a film that grows is crowded and rough. Energies are electronic, with no zero-point energy unless they say so. The slab is Al48Ti36, with its lowest 48 atoms held, in a cell of 1.37 nm² by 25 Å, with a dipole correction. Its k-mesh is 2×2 shifted for structures and 3×3 for energies, which are extrapolated from a Gaussian smearing of 0.2 eV. Each energy had a search for lower electronic states. rev-vdW-DF2's also tested for a magnet, and the other methods have spin only where it found one. Wavenumbers are with the slab held still, so by the reduced mass the stretch of a bond to one of its atoms is too low, by up to about half where that atom is much the lighter. Reactants and products are each at their lowest found, and apart, from runs that aren't among those timed here. Atoms count as bonded within 1.22 times the sum of their covalent radii plus 0.1 Å, and hollows of different stacking aren't told apart.", "search": "The learned potential PET-MAD began 18 scans and 40 guesses with the bonds half made, and refined the lowest, which it also tried at 24 other places. Another learned potential climbed from 32 copies of the lowest tops. DFT tried 1 of the lowest paths, and a lower one may exist. Moves between sites and conformers are taken to be faster than the step. One calculator jumped between all these structures, which is the likely cause of any warning on its trajectory's energy.", "known_errors": ["Against 15 barriers of small molecules on Ru, Rh, Ir and NiAl, derived from measurements (three are those of functionals that match molecular beams, one of them RPBE), the mean absolute error was 0.41 eV (46% of the mean size) in rev-vdW-DF2, 0.50 (55%) in r²SCAN+rVV10, 0.35 (39%) in optB88-vdW and 0.16 (18%) in RPBE. On average rev-vdW-DF2 put the 7 from the gas 0.56 eV (77%) too low, the 5 splittings on the surface 0.29 eV (31%) too low and the 3 recombinations 0.28 eV (22%) too high. In rev-vdW-DF2, 29 differences between them of over 0.2 eV (0.87 on average) were 58% off, and 86% had the right sign. So rev-vdW-DF2 missed our pass mark (0.2 eV and 25%, with differences under 50% off and 85% right in sign). RPBE met it. Trends between faces are barely tested. No measured case had a halogen, a precursor or a large ligand, or was on Mo or a silicide.", "A random 162 steps were searched again on PET-MAD alone, about three times as hard and from another seed. In rev-vdW-DF2 its top was over 0.1 eV lower (about 14% of a typical barrier) in 24, and that much higher in 11. Only 10 of the lower ones were converged saddles that lead to the products, and those were at most 0.5 eV lower.", "As a test of the program alone, VASP made r²SCAN+rVV10 single points on the same structures for 1099 steps of smaller fragments without spin. Its barriers differed from our DFT code's by a mean 0.004 eV (0.6% of their mean size), and by at most 0.03."], "outcome": "The top is a saddle that was converged on DFT's forces, with a negative curvature along its mode. DFT relaxations from its two sides gave the structures before and after it. Those could stop at 0.05 eV/Å, so either may be a shelf and no true minimum.", "top_above_the_reactants_eV": {"rev-vdW-DF2": 0.57, "r²SCAN+rVV10": 0.71, "optB88-vdW": 0.55, "RPBE": 0.72, "range": "0.17 eV, 27% of their mean size (0.16 eV without RPBE)"}, "reaction_energy_eV": {"rev-vdW-DF2": 0.45, "r²SCAN+rVV10": 0.55, "optB88-vdW": 0.39, "RPBE": 0.57, "range": "0.18 eV, 37% of their mean size (0.16 eV without RPBE)", "signs": "agree"}, "rates": {"about": "By transition-state theory, at kT/h over the highest in free energy of the top and the two sides, with no tunnelling, diffusion or count of equivalent paths. Where two fragments meet, a constant is per site, and is to be multiplied by both coverages. The adsorbate's atoms vibrate harmonically on a rigid slab, with imaginary modes and those under 50 cm⁻¹ raised to that, which understates the entropy of what is loosely bound.", "°C": [200, 300, 400], "forward": {"rev-vdW-DF2_zero_point_change_to_the_top_eV": -0.15, "rev-vdW-DF2_prefactor_over_the_top_at_300_°C_per_s": "2.5e+11", "log10_rate_constant_per_s": {"rev-vdW-DF2": [6.9, 7.6, 8.2], "r²SCAN+rVV10": [5.5, 6.5, 7.2], "optB88-vdW": [7.1, 7.8, 8.4], "RPBE": [5.3, 6.4, 7.1], "range": [1.8, 1.4, 1.3], "range_without_RPBE": [1.6, 1.3, 1.2]}}, "backward": {"rev-vdW-DF2_zero_point_change_to_the_top_eV": -0.02, "rev-vdW-DF2_prefactor_over_the_top_at_300_°C_per_s": "1.2e+12", "log10_rate_constant_per_s": {"rev-vdW-DF2": [11.0, 11.1, 11.3], "r²SCAN+rVV10": [10.7, 10.9, 11.1], "optB88-vdW": [10.6, 10.8, 11.0], "RPBE": [10.8, 11.0, 11.1], "range": [0.4, 0.3, 0.3], "range_without_RPBE": [0.4, 0.3, 0.3]}}}, "in_rev-vdW-DF2": {"apart": {"H2O*": "O to 1 Al", "I*": "I to 2 Al", "HI*": "no bond to the slab", "OH*": "O to 2 Al"}, "along_the_path": {"before": {"eV_against_the_top_on_the_structures_mesh": -0.82, "parting_O1–H3_Å": 1.01, "forming_H3–I4_Å": 2.41, "bonded": "O to 1 Al; I to 1 Al"}, "top": {"eV_against_the_top_on_the_structures_mesh": 0.0, "parting_O1–H3_Å": 1.43, "forming_H3–I4_Å": 1.8, "bonded": "O to 2 Al; I to 1 Al"}, "after": {"eV_against_the_top_on_the_structures_mesh": -0.1, "parting_O1–H3_Å": 2.12, "forming_H3–I4_Å": 1.64, "bonded": "O to 2 Al"}}, "at_the_top": {"bonds_to_the_slab_Å": {"O1–Al(s)": [2.02, 2.08], "I4–Al(s)": [3.17]}, "own_bonds_Å": {"O1–H2": 0.98, "H3–I4": 1.8}, "bader_charge_e": -0.93, "bader_charges_e": {"O1": -1.41, "H2": 0.56, "H3": 0.26, "I4": -0.33}, "work_function_eV": {"clean": 4.29, "with_it": 4.25}, "largest_move_of_a_slab_atom_Å": 0.12, "wavenumbers_cm-1": "388i 18 43 67 157 269 580 718 756 789 999 3523", "structure_Å": "O1 0.00 0.00 1.49; H2 0.74 -0.01 2.14; H3 -1.22 -0.22 2.21; I4 -2.79 -0.62 3.00; Al(s) 0.15 -1.37 0.02; Al(s) 0.14 1.48 0.04; Al(s) -3.79 -1.33 0.08"}}, "notes_on_the_results": {"doubts": ["The minimum just before the top, with the reactants side by side, lies 0.25 eV below them apart, so the barrier from there is that much higher."]}, "run_times": ["a search for a fragment's poses with the learned potential PET-MAD (87 atoms): 111 s on 16 vCPUs (AMD EPYC).", "a search for a step's saddles with the learned potential PET-MAD (88 atoms): 2,193 s on 16 vCPUs (AMD EPYC).", "rev-vdW-DF2 search for a saddle and its ends in our DFT code, with the learned potential PET-MAD choosing the steps (88 atoms): 488 s on 16 vCPUs (Intel Xeon).", "rev-vdW-DF2 relaxation of a slab in our DFT code (84 atoms): 24 s on 16 vCPUs (AMD EPYC).", "rev-vdW-DF2 single point on a slab in our DFT code, with a search for lower electronic states, 3 runs (84 to 88 atoms): 22 to 403 s each on 16 vCPUs (AMD EPYC, Intel Xeon).", "r²SCAN+rVV10 single point on a slab in our DFT code, with a search for lower electronic states, 2 runs (84 to 88 atoms): 85 to 386 s each on 16 vCPUs (AMD EPYC, Intel Xeon).", "optB88-vdW single point on a slab in our DFT code, with a search for lower electronic states, 2 runs (84 to 88 atoms): 35 to 192 s each on 16 vCPUs (AMD EPYC, Intel Xeon).", "RPBE single point on a slab in our DFT code, with a search for lower electronic states, 2 runs (84 to 88 atoms): 26 to 111 s each on 16 vCPUs (AMD EPYC, Intel Xeon).", "searches for saddles and their ends with a learned potential, and not DFT (88 atoms): 13 s on one shared H100.", "rev-vdW-DF2 force constants of an adsorbate by finite differences in our DFT code (88 atoms): 271 s on 16 vCPUs (AMD EPYC)."]}